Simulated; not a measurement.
{"material": "amorphous Ge₁₈Sb₁₁Si₁₀Te₆₁", "family": "selector and phase-change alloys", "design": {"base": "Te", "second": "Ge", "second_percent": 18, "third": "Sb", "third_percent": 11, "fourth": "Si", "fourth_percent": 10}, "nominal_atomic_percent": {"Ge": 18.0, "Sb": 11.0, "Si": 10.0, "Te": 61.0}, "method": "One cell of this glass, which learned potentials quenched from the melt and DFT then relaxed. One cell's values scatter about the glass's. The melts were cooled under a load, which was chosen to bring six trial glasses near their measured densities. So fast a quench leaves more disorder than a real glass has, and the composition may really crystallise or unmix. VASP then calculated the cells in r²SCAN+rVV10 at one k-point, without spin. A cell counts as relaxed if no force is over 0.15 eV/Å. A learned potential proposes how the ions follow a strain or a field, and directions in which it slides are pinned. That can leave one cell's modulus a fifth too high. The moduli are Voigt's averages, an upper bound. Neighbours are counted within 0.4 Å of the sum of their covalent radii but not across four-membered rings, and their means are over the atoms. The mean bond length averages each kind of bond's median. The formation energy is from the elements' crystals and molecules, whose runs had their own cutoff and k-meshes, with no correction. The electrons' responses are plain r²SCAN's. The spectrum is of independent electrons on a finer mesh, with the empty bands raised by HSE06's shift. Tauc's line is fitted where α is 100,000 to 400,000 per cm. The index is at 1550 nm, from that spectrum alone. The index leaves out the defects' absorption, below the Tauc gap or under 0.25 eV in r²SCAN. A nearly gapless cell's index can be a fifth from the others'.", "check_against_measurements": {"summary": "Against measurements on chalcogenide films and glasses, this method's mean error, and its root-mean-square error in a change, were: density 3% low and 4% (32 cases, and 1 with no value); Young's modulus 14% low and 20% (32 cases); index 7% high and 11% (18 cases); dielectric constant κ 4% high and 24% (8 cases, and 2 with no value); Tauc gap 22% low and 29% (27 cases). Over amorphous materials of all sorts, they were 1% high and 2% for 50 bond lengths, and 1% high and 13% for 53 coordination numbers. Between like materials the Tauc gap did no better than predicting no change. There were too few cases to judge dielectric constant κ. No formation energy or thermal conductivity was compared.", "properties": {"density": {"bar": "met", "least_change_taken_as_resolved": "10%"}, "Young's modulus": {"bar": "missed, with an error in a change of 20%, against a bar of 13% and 44% for predicting no change", "least_change_taken_as_resolved": "22%"}, "refractive index": {"bar": "missed, with an error in a change of 11%, against a bar of 3.5% and 22% for predicting no change", "least_change_taken_as_resolved": "13%"}, "mean bond length": {"bar": "missed, with an error in a change of 2.7% among films, against a bar of 2% and 22% for predicting no change", "least_change_taken_as_resolved": "4%"}, "mean coordination number": {"bar": "missed, with an error in a change of 13% (15% among films), against a bar of 10% and 69% for predicting no change", "least_change_taken_as_resolved": "17%"}}, "failed": {"Tauc gap, between like materials": "an error in a change of 29%, against a bar of 9% and 24% for predicting no change"}}, "atoms_in_the_cell": {"Ge": 18, "Sb": 12, "Si": 10, "Te": 62}, "density_g_per_cm3": 5.226, "youngs_modulus_gpa": 21.877, "mean_coordination": 2.745, "mean_bond_length_angstrom": 2.693, "formation_energy_ev_per_atom": 0.025, "static_dielectric_constant": 24.286, "refractive_index": 3.906, "tauc_gap_ev": 0.869, "bulk_modulus_gpa": 16.337, "shear_modulus_gpa": 8.567, "electronic_dielectric_constant": 12.64, "hse06_gap_between_levels_at_gamma_ev": 0.941, "failures": [], "structure_from_the_learned_potential": {"cubic_cell_side_angstrom": 15.015, "positions_angstrom": {"Ge": [[14.873, 10.448, 12.481], [0.646, 5.302, 0.976], [5.255, 8.87, 3.295], [6.313, 6.08, 0.074], [8.809, 13.179, 11.493], [8.627, 8.621, 4.296], [3.182, 2.463, 7.873], [14.575, 2.426, 9.131], [3.103, 4.302, 0.389], [14.831, 12.942, 0.593], [11.002, 10.244, 2.792], [4.341, 11.76, 6.667], [14.455, 1.714, 0.1], [0.576, 1.414, 2.29], [12.387, 8.007, 11.406], [3.51, 13.513, 8.222], [1.347, 14.233, 7.332], [7.057, 10.713, 14.56]], "Sb": [[4.16, 6.142, 6.733], [5.238, 3.169, 12.165], [12.627, 9.381, 0.849], [12.885, 4.006, 3.862], [10.281, 0.804, 8.808], [8.406, 14.35, 2.66], [12.134, 6.859, 7.103], [6.789, 3.366, 8.28], [11.091, 4.382, 10.033], [6.017, 12.655, 2.785], [2.382, 5.212, 10.375], [1.776, 9.213, 1.265]], "Si": [[8.615, 9.027, 11.606], [2.516, 11.072, 5.202], [3.331, 10.248, 9.885], [9.483, 6.94, 13.785], [1.839, 7.706, 11.17], [6.802, 14.534, 14.17], [9.676, 3.725, 6.305], [10.871, 10.761, 6.589], [6.289, 1.572, 0.161], [10.861, 12.361, 8.314]], "Te": [[1.762, 1.495, 10.371], [8.62, 9.652, 6.674], [11.528, 5.814, 12.845], [8.325, 1.601, 6.446], [12.304, 14.446, 1.816], [7.444, 3.41, 13.911], [6.955, 10.918, 11.608], [14.513, 9.828, 2.831], [3.958, 8.905, 11.903], [12.038, 2.283, 0.929], [3.127, 7.144, 3.664], [10.015, 4.398, 3.941], [1.064, 9.253, 9.328], [2.64, 14.993, 1.78], [1.129, 3.759, 3.208], [5.105, 0.46, 8.128], [10.196, 8.691, 9.732], [12.99, 9.549, 7.179], [11.06, 7.868, 3.914], [1.817, 8.714, 5.655], [11.39, 12.172, 4.529], [12.897, 11.611, 14.181], [8.552, 13.418, 8.767], [5.017, 3.618, 5.872], [12.751, 5.215, 1.292], [13.923, 0.205, 3.887], [14.974, 14.747, 13.587], [8.402, 10.368, 2.34], [5.054, 4.821, 2.125], [6.485, 12.801, 5.687], [6.828, 6.84, 4.185], [0.362, 3.711, 13.804], [11.917, 3.261, 7.353], [8.478, 5.538, 7.627], [3.224, 12.641, 10.627], [1.743, 11.309, 14.268], [4.243, 14.454, 4.137], [5.04, 5.802, 9.551], [11.623, 14.613, 11.284], [3.996, 5.552, 13.201], [9.089, 13.82, 14.964], [11.58, 11.789, 10.664], [8.871, 2.559, 10.607], [3.836, 1.787, 14.368], [2.929, 11.391, 2.732], [13.607, 6.363, 9.536], [12.903, 2.584, 11.29], [5.101, 9.788, 8.15], [0.399, 12.165, 6.076], [0.163, 7.724, 13.079], [8.896, 6.232, 1.053], [7.539, 6.799, 12.16], [1.495, 1.413, 6.029], [12.389, 14.038, 7.25], [5.242, 8.703, 0.533], [1.586, 5.278, 7.594], [6.526, 14.87, 11.727], [7.053, 1.825, 2.509], [14.068, 6.238, 5.154], [14.668, 14.701, 9.338], [9.916, 9.435, 13.746], [5.103, 12.813, 14.846]]}}, "structure_relaxed_by_dft": {"cubic_cell_side_angstrom": 15.158, "positions_angstrom": {"Ge": [[15.021, 10.723, 12.692], [0.88, 5.756, 1.347], [5.063, 8.946, 3.434], [5.844, 6.347, 0.272], [9.444, 13.187, 11.579], [8.496, 8.466, 4.18], [3.278, 2.587, 8.099], [14.701, 2.484, 9.241], [3.502, 3.826, 14.845], [14.992, 13.164, 0.62], [10.87, 10.192, 2.76], [4.419, 11.94, 6.801], [14.899, 1.829, 0.262], [0.752, 1.517, 2.5], [12.391, 8.042, 11.673], [3.609, 13.68, 8.393], [1.424, 14.429, 7.579], [6.963, 10.598, 14.61]], "Sb": [[3.997, 6.192, 6.807], [6.308, 2.274, 11.832], [12.643, 9.625, 0.82], [13.305, 4.142, 3.703], [10.444, 0.737, 8.73], [8.42, 14.507, 2.881], [12.177, 7.0, 7.069], [6.946, 3.356, 8.081], [11.36, 4.544, 10.102], [6.071, 12.721, 3.089], [2.46, 5.302, 10.564], [1.472, 9.459, 1.473]], "Si": [[8.636, 9.183, 11.61], [2.536, 11.29, 5.367], [3.306, 10.297, 10.002], [9.377, 6.954, 13.748], [1.714, 7.778, 11.368], [7.018, 14.394, 14.487], [9.973, 3.694, 6.205], [10.777, 10.783, 6.508], [6.478, 1.38, 0.086], [10.834, 12.433, 8.2]], "Te": [[1.75, 1.608, 10.569], [8.619, 9.46, 6.592], [11.47, 5.737, 13.006], [8.494, 1.615, 6.338], [12.412, 15.028, 1.98], [7.907, 2.992, 14.018], [6.839, 10.908, 11.759], [14.371, 10.389, 2.874], [3.837, 8.993, 12.087], [12.398, 2.419, 0.855], [2.769, 7.454, 3.774], [10.353, 4.233, 3.798], [0.995, 9.334, 9.49], [2.793, 0.109, 1.875], [1.353, 3.912, 3.369], [5.154, 0.575, 8.611], [10.313, 8.98, 9.764], [12.996, 9.673, 6.954], [10.926, 7.689, 3.662], [1.763, 8.951, 5.916], [11.274, 12.188, 4.429], [12.954, 11.892, 14.289], [8.625, 13.498, 8.942], [4.903, 3.666, 5.882], [13.34, 5.883, 1.462], [14.113, 0.503, 4.113], [0.066, 15.052, 13.788], [8.283, 10.33, 2.307], [4.563, 4.723, 1.933], [6.597, 13.021, 5.914], [6.563, 6.751, 4.158], [0.881, 3.991, 14.332], [12.14, 3.168, 7.418], [8.638, 5.516, 7.349], [3.19, 12.691, 10.741], [1.716, 11.509, 14.515], [4.238, 14.61, 4.25], [5.007, 5.99, 9.498], [11.77, 14.686, 11.255], [4.601, 5.528, 13.216], [9.286, 13.814, 0.26], [11.74, 11.819, 10.532], [8.925, 2.663, 10.433], [4.178, 1.424, 14.032], [2.845, 11.552, 2.874], [13.584, 6.515, 9.602], [13.184, 2.88, 11.474], [5.111, 9.907, 8.282], [0.432, 12.357, 6.335], [15.097, 7.918, 13.221], [8.453, 6.247, 0.83], [7.65, 6.853, 11.917], [1.607, 1.464, 6.278], [12.322, 14.157, 7.151], [4.895, 8.799, 0.588], [1.432, 5.398, 7.889], [6.707, 14.615, 11.978], [6.928, 1.736, 2.502], [14.294, 6.281, 5.397], [14.991, 14.893, 9.663], [10.006, 9.426, 13.764], [5.235, 12.738, 15.098]]}}, "run_times": ["melt and quench on a learned NEP in LAMMPS, and an anneal on PET-MAD-S 1.6, 6 runs (98 to 102 atoms): 966 to 1,153 s each on 4 vCPUs (AMD EPYC).", "r²SCAN+rVV10 relaxation in VASP, 6 runs (98 to 102 atoms): 380 to 1,911 s each on 16 vCPUs (AMD EPYC, Intel Xeon).", "r²SCAN response to a field in VASP, 3 runs (98 to 102 atoms): 2,349 to 3,300 s each on 16 vCPUs (AMD EPYC, Intel Xeon).", "r²SCAN+rVV10 force constants in VASP, 3 runs (98 to 102 atoms): 583 to 773 s each on 16 vCPUs (AMD EPYC).", "r²SCAN+rVV10 elastic constants in VASP, 6 runs (98 to 102 atoms): 1,069 to 1,705 s each on 16 vCPUs (AMD EPYC).", "HSE06 levels in VASP, 4 runs (98 to 102 atoms): 217 to 265 s each on 16 vCPUs (AMD EPYC, Intel Xeon).", "r²SCAN optical spectrum in VASP, 4 runs (98 to 102 atoms): 446 to 981 s each on 16 vCPUs (AMD EPYC, Intel Xeon).", "r²SCAN response to a field in VASP, with no result: 127 s on 16 vCPUs (AMD EPYC)."]}